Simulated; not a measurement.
{"formula": "K2Zr(IO3)6", "space_group": "R-3", "property": "Seebeck coefficient against doping and temperature", "of": {"carriers": "electrons"}, "method": {"name": "Boltzmann equation at a constant relaxation time, on HSE06's bands with spin–orbit coupling, as our own script fitted them to its levels and r²SCAN's", "program": "The DFT code and BoltzTraP2 26.3.1", "known_error": "In our only tests with gaps over 1 eV in r²SCAN, on three oxides and TiCoSb, whose gaps reach 2.2 eV, it fell short of all 14 measured coefficients, typically by a third."}, "notes": ["BoltzTraP2 interpolated the bands from 60 k-points that symmetry leaves distinct, and misses further points near the edges by about 3 meV.", "Each mass is that of one parabolic band with as many electrons and the same conductivity or Seebeck coefficient.", "The values without an axis are for grains of all orientations side by side.", "While one sign of carrier conducts, the coefficient depends on how the relaxation time changes with energy, and not on its length. The second set of values has scattering in proportion to the density of states, which in doped crystals missed measurements by more, nearly always falling short, and sometimes had the wrong sign.", "The highest power factor is sought among the dopings of 10¹⁷ to 10²¹ per cm³ that give the coefficient the carriers' own sign, and leave the Fermi level within 0.5 eV of the gap.", "Doping only moves the Fermi level in the static crystal's bands, which is crude at 10²¹ per cm³. Phonon drag and polarons are left out, and whether the crystal can be so doped or so heated isn't calculated.", "The remaining notes are on the crystal's structure and ground state.", "The gap in r²SCAN is typically 20 to 30% too narrow, by our tests."], "values": {"net_doping_per_cm3": [1e+18, 1e+19, 1e+20, 1e+21], "seebeck_coefficient_microvolt_per_K": {"300 K": [-674, -476, -279, -84], "600 K": [-725, -526, -328, -128], "900 K": [-755, -557, -358, -160]}, "seebeck_coefficient_with_scattering_by_density_of_states_microvolt_per_K": {"300 K": [-633, -436, -244, -71], "600 K": [-705, -506, -309, -114], "900 K": [-742, -543, -345, -150]}, "seebeck_coefficient_by_axis_microvolt_per_K": {"a": {"300 K": [-693, -494, -295, -93], "600 K": [-735, -536, -337, -135], "900 K": [-762, -563, -365, -164]}, "c": {"300 K": [-640, -442, -246, -58], "600 K": [-698, -500, -302, -104], "900 K": [-735, -537, -338, -143]}}, "conductivity_over_relaxation_time_1e18_per_ohm_m_s": {"300 K": [0.0095, 0.095, 0.93, 8.0], "600 K": [0.0073, 0.073, 0.72, 6.1], "900 K": [0.0058, 0.058, 0.57, 5.0]}, "conductivity_over_relaxation_time_by_axis_1e18_per_ohm_m_s": {"a": {"300 K": [0.0092, 0.093, 0.94, 8.9], "600 K": [0.008, 0.08, 0.79, 7.1], "900 K": [0.0065, 0.065, 0.65, 5.8]}, "c": {"300 K": [0.0099, 0.098, 0.93, 6.0], "600 K": [0.006, 0.06, 0.58, 4.3], "900 K": [0.0042, 0.042, 0.41, 3.3]}}, "fermi_level_above_the_conduction_band_bottom_eV": {"300 K": [-0.14, -0.08, -0.02, 0.07], "600 K": [-0.34, -0.22, -0.1, 0.05], "900 K": [-0.55, -0.37, -0.19, 0.01]}, "conductivity_mass_in_electron_masses": {"300 K": [3.0, 3.0, 3.0, 3.5], "600 K": [3.9, 3.9, 3.9, 4.6], "900 K": [4.9, 4.9, 5.0, 5.7]}, "seebeck_mass_in_electron_masses": {"300 K": [4.1, 4.1, 4.0, 2.9], "600 K": [3.0, 3.0, 2.9, 2.4], "900 K": [2.5, 2.5, 2.5, 2.2]}, "highest_power_factor_over_relaxation_time_1e10_W_per_m_K2_s": {"300 K": 9.4, "600 K": 12, "900 K": 13}, "doping_at_that_power_factor_per_cm3": {"300 K": 3e+20, "600 K": 5e+20, "900 K": 7e+20}, "seebeck_coefficient_at_that_power_factor_microvolt_per_K": {"300 K": -178, "600 K": -191, "900 K": -193}, "gap_of_these_bands_eV": 4.69}, "structure": {"cell": {"a": 11.453, "c": 11.488}, "sites": [["K", "6c", 0, 0, 0.3277], ["Zr", "3a", 0, 0, 0], ["I", "18f", 0.0094, 0.3936, 0.7814], ["O", "18f", 0.0498, 0.5772, 0.3555], ["O", "18f", 0.0538, 0.1625, 0.1115], ["O", "18f", 0.0738, 0.552, 0.1166]], "relaxed_in": "r²SCAN", "starting_structure": "a calculated one from the Materials Cloud three-dimensional crystals database, as copied in the data set Massive Atomic Diversity"}, "ground_state": {"method": "r²SCAN", "program": "dft", "energy_above_hull_meV_per_atom": 0, "magnetic_order": "none"}, "notes_on_the_results": {"notes": ["The bands are r²SCAN's, corrected by a fit to HSE06's own levels at 36 k-points. Near the edges the fit misses a point that is left out of it by about 6 meV, on average.", "The bands have a gap of 4.69 eV, against a gap of 3.81 eV in r²SCAN with spin–orbit coupling.", "Within 0.3 eV of their bottom, the conduction bands have minima at the zone-boundary point k = (0, 1, 0.5) (one valley), at the zone-boundary point k = (0, 1, 0.5) (one valley, 0.11 eV higher) and at the zone-boundary point k = (0, 1, 0.5) (one valley, 0.25 eV higher). Here k is in the reciprocal axes of the conventional cell. Valleys with a barrier of under 15 meV between them count as one."]}, "run_times": {"this_property": ["r²SCAN+SOC single point with band energies, 4 runs (27 atoms, 3×3×3 k-mesh): from 28 s (bands at 6 k-points) to 91 s (bands at 40 k-points) on 16 vCPUs (Intel Xeon), summing to 4.0 min.", "Gaussian-process model of a hybrid's correction to the bands, 3 runs: 1 to 2 s each on 4 vCPUs (Intel Xeon), summing to 4 s.", "HSE06+SOC single point with band energies, 5 runs (27 atoms, 3×3×3 k-mesh, bands at 6 k-points, light settings): 4.9 to 8.8 min each on 16 vCPUs (Intel Xeon), summing to 38 min.", "BoltzTraP2, band interpolation and Boltzmann transport (27 atoms, 22 bands, 60 irreducible k-points): 5 s on 4 vCPUs (Intel Xeon).", "BoltzTraP2, band interpolation and search for valleys (27 atoms, 22 bands, 60 irreducible k-points): 2 s on 4 vCPUs (Intel Xeon).", "Together these used 11 vCPU-hours."]}}